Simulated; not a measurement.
{"formula": "MoS2", "space_group": "P6_3/mmc", "property": "spin–orbit splittings at the band edges", "method": {"name": "r²SCAN with spin–orbit coupling", "program": "dft", "known_error": "In our tests on 11 semiconductors with no atom heavier than tellurium, r²SCAN's split-off energies were typically 5% under the measured ones (in Carrier and Wei, arXiv:cond-mat/0403409), while its gaps are usually too narrow, and its spin splittings have had only one test against measurement (Sakano et al., arXiv:1205.3005)."}, "notes": ["The bands, and so the gap, were made self-consistent with spin–orbit coupling, with no atom moved.", "The crystal has an inversion, which with time reversal keeps every level twofold, so no band's spins are split."], "caution": "The crystal's structure or ground state is in some doubt; see the notes after the results.", "structure": {"cell": {"a": 3.176, "c": 12.515}, "sites": [["Mo", "2b", 0, 0, 0.25], ["S", "4f", "1/3", "2/3", 0.1258]], "relaxed_in": "r²SCAN+rVV10", "starting_structure": "a calculated one from the Materials Project"}, "values": {"r²SCAN_gap_without_the_coupling_eV": 1.04, "r²SCAN_gap_with_the_coupling_eV": 1.04, "valence_top_at": "Γ", "conduction_bottom_at": "K", "valence_spin_splitting_meV": 0, "valence_spin_splitting_coefficient_α_eV_Å": 0, "conduction_spin_splitting_meV": 0, "conduction_spin_splitting_coefficient_α_eV_Å": 0}, "ground_state": {"method": "r²SCAN+rVV10", "program": "dft", "energy_above_hull_meV_per_atom": 5, "magnetic_order": "none"}, "notes_on_the_results": {"notes": ["Without the coupling, neither edge is a threefold level that lies clear of the other bands, so no split-off energy is given.", "The remaining notes are on the crystal's structure and ground state.", "The crystal lies 5 meV per atom above another structure of this formula, a measured one (COD 1531960) in space group P6_3/mmc too but with its atoms arranged differently.", "At its size, the gap in r²SCAN+rVV10 is typically 20 to 40% too narrow, by our tests, and can be under half the real one."]}, "run_times": {"this_property": ["r²SCAN single point, 2 runs (6 atoms): 3 s (98 k-points) and 4 s (432 k-points) on 4 vCPUs (Intel Xeon).", "r²SCAN single point with band energies, 3 runs (6 atoms, 98 k-points): from 3 s (bands at 10 k-points) to 6 s (bands at 79 k-points) on 4 vCPUs (Intel Xeon), summing to 12 s.", "r²SCAN+SOC single point with band energies (6 atoms, 98 k-points, with a search for the band edges): 21 s on 16 vCPUs (AMD EPYC).", "Together these used 6.9 vCPU-minutes."]}}